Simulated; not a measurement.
{"step": "CCH2CH2CCCH2CHC* + O* → CCH2CH2CCCHCHC* + OH*", "face": "Ru(0001)", "about": "Part of a network of reactions for the thermal atomic layer deposition of Ru on itself. The slab was cut from the crystal at rev-vdW-DF2's lattice (a = 2.711, c = 4.276 Å), and is 6.4 Å thick, with its lowest 50% of atoms held. In rev-vdW-DF2's tests of this slab with Cl, CO and an adatom, a finer k-mesh than the energies' moved an energy of adsorption by up to 0.01 eV (0.5%), a wider cell (where the site was the same) by 0.01 eV (0.6%), and more held layers by 0.07 eV (3.3%), where the percentages are of those energies' mean size.", "method": "Plane-wave PAW DFT in our DFT code. rev-vdW-DF2 made the structures and vibrations, from starts that learned potentials proposed, and r²SCAN+rVV10, optB88-vdW and RPBE are single points on those structures. optB88-vdW is close kin to rev-vdW-DF2, so their agreement shows little, and RPBE has no dispersion, so it binds large fragments too weakly. A star marks what is adsorbed. Each fragment is alone in its cell on a clean face, where a film that grows is crowded and rough. Energies are electronic, with no zero-point energy unless they say so. The slab is Ru64, with its lowest 32 atoms held, in a cell of 1.02 nm² by 22.5 Å, with a dipole correction. Its k-mesh is 2×2 shifted for structures and 3×3 shifted for energies, which are extrapolated from a Gaussian smearing of 0.2 eV. Each energy had a search for lower electronic states. rev-vdW-DF2's also tested for a magnet, and the other methods have spin only where it found one. Wavenumbers are with the slab held still, so by the reduced mass the stretch of a bond to one of its atoms is too low, by up to about half where that atom is much the lighter. Reactants and products are each at their lowest found, and apart, from runs that aren't among those timed here. Atoms count as bonded within 1.22 times the sum of their covalent radii plus 0.1 Å, and hollows of different stacking aren't told apart.", "search": "The learned potential PET-MAD began 18 scans and 40 guesses with the bonds half made, and refined the lowest, which it also tried at 24 other places. Another learned potential climbed from 32 copies of the lowest tops. DFT tried 4 of the lowest paths, and a lower one may exist. Moves between sites and conformers are taken to be faster than the step. One calculator jumped between all these structures, which is the likely cause of any warning on its trajectory's energy.", "known_errors": ["Against 15 barriers of small molecules on Ru, Rh, Ir and NiAl, derived from measurements (three are those of functionals that match molecular beams, one of them RPBE), the mean absolute error was 0.41 eV (46% of the mean size) in rev-vdW-DF2, 0.50 (55%) in r²SCAN+rVV10, 0.35 (39%) in optB88-vdW and 0.16 (18%) in RPBE. On average rev-vdW-DF2 put the 7 from the gas 0.56 eV (77%) too low, the 5 splittings on the surface 0.29 eV (31%) too low and the 3 recombinations 0.28 eV (22%) too high. In rev-vdW-DF2, 29 differences between them of over 0.2 eV (0.87 on average) were 58% off, and 86% had the right sign. So rev-vdW-DF2 missed our pass mark (0.2 eV and 25%, with differences under 50% off and 85% right in sign). RPBE met it. Trends between faces are barely tested. No measured case had a halogen, a precursor or a large ligand, or was on Mo or a silicide.", "A random 162 steps were searched again on PET-MAD alone, about three times as hard and from another seed. In rev-vdW-DF2 its top was over 0.1 eV lower (about 14% of a typical barrier) in 24, and that much higher in 11. Only 10 of the lower ones were converged saddles that lead to the products, and those were at most 0.5 eV lower.", "As a test of the program alone, VASP made r²SCAN+rVV10 single points on the same structures for 1099 steps of smaller fragments without spin. Its barriers differed from our DFT code's by a mean 0.004 eV (0.6% of their mean size), and by at most 0.03."], "outcome": "The top is a saddle that was converged on DFT's forces, with a negative curvature along its mode. DFT relaxations from its two sides gave the structures before and after it. Those could stop at 0.05 eV/Å, so either may be a shelf and no true minimum.", "top_above_the_reactants_eV": {"rev-vdW-DF2": 1.58, "r²SCAN+rVV10": 1.74, "optB88-vdW": 1.62, "RPBE": 1.7, "range": "0.16 eV, 10% of their mean size (0.16 eV without RPBE)"}, "reaction_energy_eV": {"rev-vdW-DF2": 0.57, "r²SCAN+rVV10": 0.59, "optB88-vdW": 0.64, "RPBE": 0.65, "range": "0.08 eV, 13% of their mean size (0.07 eV without RPBE)", "signs": "agree"}, "rates": {"about": "By transition-state theory, at kT/h over the highest in free energy of the top and the two sides, with no tunnelling, diffusion or count of equivalent paths. Where two fragments meet, a constant is per site, and is to be multiplied by both coverages. The adsorbate's atoms vibrate harmonically on a rigid slab, with imaginary modes and those under 50 cm⁻¹ raised to that, which understates the entropy of what is loosely bound.", "°C": [200, 300, 400], "forward": {"rev-vdW-DF2_zero_point_change_to_the_top_eV": -0.17, "rev-vdW-DF2_prefactor_over_the_top_at_300_°C_per_s": "4.5e+12", "log10_rate_constant_per_s": {"rev-vdW-DF2": [-2.4, 0.3, 2.1], "r²SCAN+rVV10": [-4.1, -1.1, 1.0], "optB88-vdW": [-2.9, -0.2, 1.8], "RPBE": [-3.7, -0.8, 1.2], "range": [1.7, 1.4, 1.1], "range_without_RPBE": [1.7, 1.4, 1.1]}}, "backward": {"rev-vdW-DF2_zero_point_change_to_the_top_eV": -0.08, "rev-vdW-DF2_prefactor_over_the_top_at_300_°C_per_s": "1.9e+12", "log10_rate_constant_per_s": {"rev-vdW-DF2": [2.5, 4.2, 5.4], "r²SCAN+rVV10": [1.0, 3.0, 4.3], "optB88-vdW": [2.8, 4.4, 5.5], "RPBE": [2.0, 3.8, 5.0], "range": [1.8, 1.4, 1.2], "range_without_RPBE": [1.8, 1.4, 1.2]}}}, "in_rev-vdW-DF2": {"apart": {"CCH2CH2CCCH2CHC*": "C to 3 Ru (×2); C to 1 Ru; C to 2 Ru (×2)", "O*": "O to 3 Ru", "CCH2CH2CCCHCHC*": "C to 3 Ru (×2); C to 1 Ru (×2); C to 2 Ru (×2)", "OH*": "O to 3 Ru"}, "along_the_path": {"before": {"eV_against_the_top_on_the_structures_mesh": -1.12, "parting_C4–H5_Å": 1.1, "forming_H5–O16_Å": 2.32, "bonded": "C to 3 Ru (×2); C to 1 Ru; C to 2 Ru (×2); O to 3 Ru"}, "top": {"eV_against_the_top_on_the_structures_mesh": 0.0, "parting_C4–H5_Å": 1.47, "forming_H5–O16_Å": 1.18, "bonded": "C to 3 Ru (×2); C to 1 Ru; C to 2 Ru (×2); O to 3 Ru"}, "after": {"eV_against_the_top_on_the_structures_mesh": -0.44, "parting_C4–H5_Å": 2.72, "forming_H5–O16_Å": 0.97, "bonded": "C to 3 Ru (×2); C to 2 Ru (×2); O to 3 Ru"}}, "at_the_top": {"bonds_to_the_slab_Å": {"C1–Ru(s)": [1.98, 2.04, 2.07], "C2–Ru(s)": [2.42], "C7–Ru(s)": [2.09, 2.18], "C8–Ru(s)": [2.04, 2.32], "C15–Ru(s)": [1.98, 2.01, 2.1], "O16–Ru(s)": [2.05, 2.11, 2.28]}, "own_bonds_Å": {"C1–C2": 1.43, "C2–C4": 1.45, "C4–C7": 1.47, "C7–C8": 1.39, "C8–C9": 1.52, "C9–C12": 1.55, "C12–C15": 1.51, "H5–O16": 1.18}, "bader_charge_e": -1.9, "bader_charges_e": {"C1": -0.48, "C2": -0.06, "C4": -0.12, "C7": -0.26, "C8": -0.23, "C9": 0.05, "C12": 0.06, "C15": -0.49, "O16": -0.94}, "work_function_eV": {"clean": 5.3, "with_it": 4.43}, "d_band_centre_of_the_bonded_atoms_when_clean_eV": -1.46, "largest_move_of_a_slab_atom_Å": 0.26, "wavenumbers_cm-1": "1405i 166 186 210 212 241 286 302 340 357 378 381 421 447 505 519 534 549 593 659 710 775 805 872 888 918 975 1007 1018 1051 1109 1126 1137 1145 1232 1261 1264 1309 1344 1403 1420 1429 2915 2931 2956 2977 2989 3051", "structure_Å": "C1 0.00 0.00 1.32; C2 -0.26 0.95 2.36; H3 0.55 1.36 2.96; C4 -1.65 1.09 2.75; H5 -2.15 2.41 2.34; H6 -1.90 1.09 3.82; C7 -2.51 0.38 1.79; C8 -3.26 -0.78 1.83; C9 -3.15 -1.80 2.95; H10 -3.21 -1.30 3.94; H11 -3.98 -2.52 2.89; C12 -1.80 -2.54 2.80; H13 -1.82 -3.53 3.28; H14 -0.99 -1.95 3.27; C15 -1.52 -2.65 1.32; O16 -2.68 3.09 1.54; Ru(s) 1.28 -0.86 0.08; Ru(s) -0.12 1.57 0.02; Ru(s) -1.56 -0.84 0.25; Ru(s) -2.89 1.56 0.10; Ru(s) -4.27 -0.86 0.06; Ru(s) -2.94 -3.27 0.04; Ru(s) -0.11 -3.26 0.08; Ru(s) -1.53 3.84 0.02; Ru(s) -4.20 3.85 0.02"}}, "run_times": ["a search for a fragment's poses with the learned potential PET-MAD (79 atoms): 603 s on 16 vCPUs (Intel Xeon).", "a search for a step's saddles with the learned potential PET-MAD (80 atoms): 426 s on 16 vCPUs (AMD EPYC).", "rev-vdW-DF2 search for a saddle and its ends in our DFT code, with the learned potential PET-MAD choosing the steps, 2 runs (80 atoms): 552 to 693 s each on 16 vCPUs (AMD EPYC, Intel Xeon).", "rev-vdW-DF2 relaxation of a slab in our DFT code (64 atoms): 29 s on 16 vCPUs (AMD EPYC).", "rev-vdW-DF2 single point on a slab in our DFT code, with a search for lower electronic states, 3 runs (64 to 80 atoms): 16 to 310 s each on 16 vCPUs (AMD EPYC).", "r²SCAN+rVV10 single point on a slab in our DFT code, with a search for lower electronic states, 2 runs (64 to 80 atoms): 130 to 274 s each on 16 vCPUs (AMD EPYC).", "optB88-vdW single point on a slab in our DFT code, with a search for lower electronic states, 2 runs (64 to 80 atoms): 32 to 46 s each on 16 vCPUs (AMD EPYC).", "RPBE single point on a slab in our DFT code, with a search for lower electronic states, 2 runs (64 to 80 atoms): 24 to 37 s each on 16 vCPUs (AMD EPYC).", "searches for saddles and their ends with a learned potential, and not DFT (80 atoms): 13 s on one shared H100.", "rev-vdW-DF2 force constants of an adsorbate by finite differences in our DFT code, 3 runs (80 atoms): 770 to 1,294 s each on 16 vCPUs (AMD EPYC, Intel Xeon)."]}